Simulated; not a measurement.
{"formula": "TiMnCo2Pt2Al2", "space_group": "P-4m2", "property": "magnetic moments under pressure", "method": {"name": "r²SCAN, from cells of slightly less and more volume with the shape and atoms relaxed, at 0 K", "program": "dft", "known_error": "In our tests of r²SCAN on three strongly magnetic metals, the net moment's fall with pressure was within 12% of the measured one in two of them, but three times too small in YFe₂, and in 29 crystals whose d ln m/d ln V was 1 or more, another meta-GGA found no magnetic order in half, and typically differed by a factor of two in the rest."}, "notes": ["The values leave out spin–orbit coupling.", "The remaining notes are on the crystal's structure and ground state.", "r²SCAN can give a metal moments that are too large, or that the real one lacks, and can choose the wrong order."], "values": {"log_moment_slope_with_log_volume": 0.63, "hydrostatic_bulk_modulus_GPa": 181}, "structure": {"cell": {"a": 4.274, "c": 5.985}, "sites": [["Ti", "1a", 0, 0, 0], ["Mn", "1c", 0.5, 0.5, 0.5], ["Co", "2g", 0, 0.5, 0.2528], ["Pt", "2g", 0, 0.5, 0.7556], ["Al", "1b", 0.5, 0.5, 0], ["Al", "1d", 0, 0, 0.5]], "relaxed_in": "r²SCAN", "starting_structure": "a calculated one from the Open Quantum Materials Database"}, "ground_state": {"method": "r²SCAN", "program": "dft", "energy_above_hull_meV_per_atom": 0, "magnetic_order": "ferromagnetic"}, "notes_on_the_results": {"notes": ["With 2% less and more volume (steps of 0.02 in ln V), and the shape and atoms relaxed, in the same magnetic order, the pressure changes by +3.79 and −3.45 GPa, which is a bulk modulus of 181 GPa. Each 1% of volume changes a by 0.33% and c by 0.35%.", "The integral of the spin density's size, which is 1.02 μB per atom, changes by −1.23% when squeezed and by +1.30% when stretched, so d ln m/d ln V is 0.63. The net moment doesn't change."]}, "run_times": {"this_property": ["r²SCAN relaxation in a fixed cell, 5 runs (8 atoms, 768 k-points, spin-polarised): from 17 s (1 step) to 26 s (3 steps) on 16 vCPUs (AMD EPYC), summing to 1.7 min."]}}